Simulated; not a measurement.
{"property": "capture of carriers at a defect's level", "host": "α-Al₂O₃", "formula": "Al2O3", "space_group": "R-3c", "defect": "F on a site of O next to a vacancy of Al", "symbol": "F_O–v_Al", "level": "(-1/-2)", "method": "Every value is calculated by DFT, and not measured, in our plane-wave PAW DFT code. Each is under its method's name: the screened hybrid HSE06; DD-r²SCAN, which is r²SCAN with a share of 1/ε∞ = 0.322 of unscreened exact exchange; the middle-range hybrid HISS; or plain r²SCAN, whose gap is too narrow. The cell has 190 sites, on r²SCAN's lattice, with one mean-value k-point and smooth cutoffs centred on 510 eV (HSE06 and HISS) and 570 eV (DD-r²SCAN and r²SCAN). Each charge's start came from a search of many sites, shapes and spins in r²SCAN and HSE06, on an earlier build. HSE06 relaxed those starts. To find two states that a downhill path joins, one charge's structure is then given the other charge and relaxed. Each method relaxed both states at those spins, and followed each along the line through the minima, with closed shells kept unpolarised. Lower electronic states were searched for at both minima's structures, and not at the other points. The points take a looser SCF tolerance than the default, which moved a test's energy by under 0.2 meV. Where the carrier leaves its orbital on the defect, the difference of the two curves is extended as a straight line. Levels have Kumagai and Oba's correction (Phys. Rev. B 89, 195205), and count from that method's own band edges. The ions beyond the cell are added, as a second vibration that a point charge displaces, to the relaxation energies, Huang–Rhys factors, light, barriers and cross-sections. Cross-sections follow Alkauskas, Yan and Van de Walle (Phys. Rev. B 90, 075202), on each method's anharmonic curves. All take HSE06's electron–phonon coupling with the bands within 26 meV of the edge, uncorrected for the cell's charge, and a point charge's Sommerfeld factor at HSE06's harmonic mean mass. That analysis is by our own code. There is no spin–orbit coupling, dispersion term, vibrational entropy or narrowing of the gap by vibrations.", "lab_check": {"result": "This kind missed most of the marks that were set before it was compared with measurements. Only its levels passed. The figures are HSE06's, mostly for Si, Ge and GaN, and no gate oxide or silicon nitride was checked.", "levels": "Passed in HSE06 and DD-r²SCAN, and missed in the other two. 55 of 57 were found, and missed by 0.13 eV on average (10% of the gap), and by up to 0.67. DD-r²SCAN's missed by 0.13, HISS's by 0.18 and r²SCAN's by 0.28. Differences within a host missed by 0.14 eV, which is 90% of their mean size, though those over 0.2 eV had the right sign in 93% of pairs. The only three in oxides (Ga₂O₃ and ZnO) were all about 0.4 eV too shallow (34 to 71% of their depth). HSE06's gaps of GaN and AlN are 8% too narrow, and the other hybrids' 5 to 16% too wide. Oxides' gaps may be further off.", "relaxation_energies": "Missed. 20 were too large by 0.17 eV on average (53% of the measured mean), as an offset and not a factor, and the other hybrids' were larger still. In GaN about 0.07 eV of that comes from how the measured ones are defined. Changes within a host were good to 28%, and those over 0.1 eV had the right sign in 96% of pairs. Ten phonon energies were 37% too low, largely as they leave out the ions beyond the cell.", "light": "Missed. All 16 energies were too low, by 0.45 eV on average (17%; DD-r²SCAN's missed by 12% and HISS's by 11%) and by up to 1.3 in ZnO, though changes over 0.2 eV within a host all had the right sign. Ten widths in GaN were within 11% on average, but their order was unreliable.", "cross_sections": "Missed badly. 30 of 44 got a value. The 16 that release under three times their relaxation energy were off by a median factor of 10, and by up to 10⁵. The other 14 were off by a median factor of about 6,000, and by up to 10¹⁰ or more, nearly all too low, as were all 7 at attractive centres.", "barriers": "Missed. The cross-sections' own had a value for only 11, which missed by 0.02 eV on average, or as much as their size. Of the 16 classical barriers on the curves, 8 were under 0.1 eV, and the rest were 0.12 to 2.3 eV. So a high barrier or a small cross-section here doesn't show that the real capture is slow."}, "known_error": "A random sample, of 69 levels of 25 defects, was repeated in HSE06 in a cell about twice as large, at one k-point. In gaps over 2 eV the levels moved by 0.3% of the gap on average, the relaxation energies by 1.5% of their mean and the barriers by 5% of theirs. In narrower gaps those were 1.3%, 7% and 27%, the last mostly in a few cases. Cross-sections typically moved under twofold, but at worst by over 10⁵ (in Ge). By the later, fuller set of those repeats, about one in nine distances between the minima, and one in seven Huang–Rhys factors, moved by 10% or more. Searching 26 crossings in all coordinates changed their barriers by about 20% of their mean, and lowered 5 by over 0.1 eV. In a small cell, VASP's HSE06 repeated 172 sums of the two relaxation energies to 0.3% of their mean in the wider gaps, and to 0.5% in the narrower. In one more it ended in another electronic state, and was 55% higher. A barrier that rests on an extended curve is rough. Searching 61 defects again, with three times the random moves, found a lower state at 7 of their 183 stable charges (4%).", "definitions": "Q is the mass-weighted distance along the straight line from the higher charge's minimum (x = 0) to the lower's (x = 1). A charge's relaxation energy is its energy at the other's structure above its own minimum. Its phonon energy is from the cell's curvature along Q about that minimum, and its Huang–Rhys factor counts the phonons in its relaxation. A barrier on the curves is the least classical energy at which the two states meet, with the carrier at its band's edge. Tunnelling or a crossing off the line can make a real activation energy far lower, and a repulsive centre's field adds to it. Marcus's is (released − λ)²/4λ, for the mean relaxation energy λ, where the two are within twofold. A capture is inverted if it releases more than the final charge's relaxation energy. Light's energies are vertical ones, between the level and that band's edge. They're given where they lie in the gap and both charges keep the carrier on the defect, and don't show that it glows. A width is at half height, for a Gaussian. It takes one vibration along the line for all those in the cell, and so is narrower than they would give wherever soft and stiff ones both take part. A cross-section is for direct capture by many phonons alone, into one final structure, and is the coefficient over √(3kT/m), with the density-of-states mass. It leaves out capture through excited or hydrogen-like states, other vibrations, Auger capture and light, so a real one can be far larger. The carrier is taken to be in its band, though many oxides trap holes by themselves. A host's atom between the sites, with an empty site beside it, has sometimes just swung aside by about 1 Å, with its bonds whole. A small v is a vacancy.", "notes_with_values_in_HSE06_unless_they_name_another_method": ["Some of these results are doubtful; see the notes after them."], "band_gap_eV": {"HSE06": 8.11, "DD-r²SCAN": 10.15, "HISS": 9.45, "r²SCAN": 7.15}, "level_above_valence_band_eV": {"HSE06": 1.64, "DD-r²SCAN": 2.73, "HISS": 2.18, "r²SCAN": 0.99}, "distance_between_the_minima_u½Å": {"HSE06": 1.5, "DD-r²SCAN": 1.61, "HISS": 1.61, "r²SCAN": 0.86}, "longest_move_of_an_atom_Å": {"HSE06": 0.17, "DD-r²SCAN": 0.19, "HISS": 0.19, "r²SCAN": 0.09}, "part_of_each_relaxation_energy_from_ions_beyond_the_cell_eV": 0.39, "states": [{"charge": -1, "net_spin_μB": 1, "structure_in_HSE06": "One Al lies between the sites, with 6 O at 1.91 to 1.93 Å. One F lies on a 4-fold site of O, with 3 Al at 1.87 to 2.08 Å. A 6-fold site of Al is empty, 1.93 Å from the Al and 2.11 Å from the F. A 6-fold site of Al is empty, 1.92 Å from the Al and 5.47 Å from the F. The two empty sites are 3.85 Å apart. Those two atoms are 3.67 Å apart.", "relaxation_is_a_rough_one_from_an_extended_curve_in": "HSE06", "relaxation_energy_eV": {"HSE06": 1.21, "DD-r²SCAN": 1.59, "HISS": 1.57}, "phonon_energy_meV": {"HSE06": 60, "DD-r²SCAN": 63, "HISS": 63, "r²SCAN": 50}, "Huang_Rhys_factor": {"HSE06": 17.0, "DD-r²SCAN": 23.0, "HISS": 22.0, "r²SCAN": 7.5}}, {"charge": -2, "net_spin_μB": 0, "structure_in_HSE06": "One Al lies between the sites, with 6 O at 1.91 to 1.93 Å. One F lies on a 4-fold site of O, with 3 Al at 1.87 to 2.09 Å. A 6-fold site of Al is empty, 1.93 Å from the Al and 2.11 Å from the F. A 6-fold site of Al is empty, 1.92 Å from the Al and 5.47 Å from the F. The two empty sites are 3.85 Å apart. Those two atoms are 3.67 Å apart.", "relaxation_energy_eV": {"HSE06": 1.52, "DD-r²SCAN": 1.71, "HISS": 1.72, "r²SCAN": 0.79}, "phonon_energy_meV": {"HSE06": 67, "DD-r²SCAN": 68, "HISS": 68, "r²SCAN": 67}, "Huang_Rhys_factor": {"HSE06": 21.0, "DD-r²SCAN": 23.0, "HISS": 23.0, "r²SCAN": 9.5}}], "electron_capture": {"reaction": "F_O–v_Al(-1) + e⁻ → F_O–v_Al(-2)", "centre": "repulsive", "energy_released_eV": {"HSE06": 6.47, "DD-r²SCAN": 7.42, "HISS": 7.27, "r²SCAN": 6.16}, "barrier_on_the_curves_eV": {"HSE06": "over 2.5", "DD-r²SCAN": "over 2.5", "HISS": "over 2.5", "r²SCAN": "over 2.5"}, "Marcus's_barrier_eV": {"HSE06": "over 2.5", "DD-r²SCAN": "over 2.5", "HISS": "over 2.5", "r²SCAN": "over 2.5"}, "emitted_light_eV": {"HSE06": 4.95, "DD-r²SCAN": 5.71, "HISS": 5.55, "r²SCAN": 5.36}, "its_width_at_0_K_eV": {"HSE06": 0.81, "DD-r²SCAN": 0.84, "HISS": 0.84, "r²SCAN": 0.66}, "absorbed_light_that_frees_the_carrier_eV": {"DD-r²SCAN": 9.0, "HISS": 8.84, "r²SCAN": 6.75}, "doubts_on_the_cross_section": "In HSE06 the capture releases over three times its relaxation energy, where one vibration gives far too little, and other routes usually take over.", "direct_multiphonon_cross_section_at_300_K_cm²": {"HSE06": "under 1e-24", "DD-r²SCAN": "under 1e-24", "HISS": "under 1e-24", "r²SCAN": "under 1e-24"}, "in_HSE06": {"coupling_eV_per_u½Å": 0.0086, "coupling_taken_at": "F_O–v_Al(-1)", "Sommerfeld_factor_at_300_K": 0.011}}, "hole_capture": {"reaction": "F_O–v_Al(-2) + h⁺ → F_O–v_Al(-1)", "centre": "attractive", "energy_released_eV": {"HSE06": 1.64, "DD-r²SCAN": 2.73, "HISS": 2.18, "r²SCAN": 0.99}, "barrier_rests_on_an_extended_curve_in": "HSE06, DD-r²SCAN and HISS", "barrier_on_the_curves_eV": {"HSE06": 0.05, "HISS": 0.08, "r²SCAN": 0.09}, "Marcus's_barrier_eV": {"HSE06": 0.01, "DD-r²SCAN": 0.18, "HISS": 0.04, "r²SCAN": 0.03}, "emitted_light_eV": {"DD-r²SCAN": 1.14, "HISS": 0.61, "r²SCAN": 0.4}, "its_width_at_0_K_eV": {"DD-r²SCAN": 0.76}, "absorbed_light_that_frees_the_carrier_eV": {"HSE06": 3.16, "DD-r²SCAN": 4.44, "HISS": 3.9, "r²SCAN": 1.79}, "doubts_on_the_cross_section": "A value over 2.0e-14 cm² passes what s-wave scattering allows at 300 K, so it only shows that the capture is very fast.", "direct_multiphonon_cross_section_at_300_K_cm²": {"HSE06": 4.6e-14, "DD-r²SCAN": 1.3e-15, "HISS": 2.8e-14, "r²SCAN": 1.2e-14}, "its_range_among_the_hybrids_in_decades": 1.5, "in_HSE06": {"coupling_eV_per_u½Å": 0.025, "coupling_taken_at": "F_O–v_Al(-1)", "Sommerfeld_factor_at_300_K": 31.0, "coefficient_at_300_K_cm³_per_s": 3.7e-07, "cross_section_cm²": {"150 K": 8.7e-14, "450 K": 3.3e-14}, "its_activation_energy_near_300_K_eV": -0.02}}, "agreement_between_methods": {"the_level_lies": {"in the gap's lower half": "HSE06, DD-r²SCAN, HISS and r²SCAN"}, "the_lower_barrier_on_the_curves_is": {"the hole's": "HSE06, DD-r²SCAN, HISS and r²SCAN"}, "the_electron's_capture_is": {"inverted": "HSE06, DD-r²SCAN, HISS and r²SCAN"}, "the_hole's_capture_is": {"inverted": "HSE06, DD-r²SCAN, HISS and r²SCAN"}, "range_of_λ_among_the_hybrids_as_percent_of_its_mean": 18}, "atoms_in_HSE06": {"orbital_that_takes_the_carrier": "By Löwdin's projections at x = 0.5 and one k-point, which can make like atoms differ, it has 66% on O11 (mostly p) and 10% on O14 (mostly p), and 3% on the half of the atoms that is furthest from the defect.", "bonds_and_near_distances_that_change_most_Å_from_-1_to_-2": ["Al6–O13 1.943 → 2.099", "O11–Al5 1.990 → 1.843", "Al6–O11 1.889 → 1.758", "Al7–O11 1.874 → 1.767", "Al5–O12 1.869 → 1.970", "Al7–O15 1.872 → 1.959", "O11–O3 4.054 → 4.002", "O9–O8 2.637 → 2.678", "O1–O8 3.957 → 3.998"], "shortest_distances_between_a_vacancy's_neighbours_Å": ["O–O 2.62 → 2.62 (2.53 in the perfect crystal)", "O–O 2.64 → 2.68 (2.53 in the perfect crystal)", "O–O 2.67 → 2.68 (2.53 in the perfect crystal)", "O–F 2.68 → 2.67 (2.53 in the perfect crystal)", "O–O 2.70 → 2.68 (2.53 in the perfect crystal)", "O–F 2.69 → 2.70 (2.53 in the perfect crystal)"], "columns": "atom | place at x = 0, in Å from the defect's middle | move to x = 1, in Å | moments at x = 0 and 1, in μB | Bader charges likewise", "nearest_atoms": ["Al1 | -0.40 0.00 -0.83 | 0.00 0.00 0.00 | 0.00 0.00 | 2.58 2.58", "F1 | 1.20 0.00 2.48 | 0.00 0.00 0.00 | 0.00 0.00 | -0.93 -0.94", "Al2 | 2.03 -1.44 3.34 | 0.00 0.00 0.00 | 0.00 0.00 | 2.59 2.59", "Al3 | 1.95 1.39 1.48 | 0.00 0.00 0.00 | 0.00 0.00 | 2.60 2.60", "O1 | -1.30 -1.37 -1.81 | -0.02 0.00 0.02 | 0.01 0.00 | -1.72 -1.72", "O2 | 0.33 -1.47 0.15 | 0.00 0.00 0.00 | 0.00 0.00 | -1.72 -1.72", "O3 | -1.12 1.49 -1.79 | 0.00 0.00 0.01 | 0.00 0.00 | -1.72 -1.72", "O4 | -2.04 0.11 0.14 | 0.00 0.01 0.01 | 0.00 0.00 | -1.72 -1.72", "O5 | 1.26 -0.13 -1.81 | -0.01 0.01 0.01 | 0.01 0.00 | -1.72 -1.72", "O6 | 0.55 1.37 0.14 | 0.00 0.01 0.01 | 0.00 0.00 | -1.72 -1.72", "O7 | -1.13 1.31 2.53 | 0.00 0.00 0.00 | 0.00 0.00 | -1.70 -1.70", "Al4 | -0.51 0.01 3.67 | 0.00 -0.01 0.01 | 0.00 0.00 | 2.59 2.59", "O8 | 0.38 1.30 -4.20 | 0.01 0.03 0.01 | 0.01 0.00 | -1.70 -1.71", "O9 | -1.91 -0.02 -4.20 | -0.04 0.03 0.02 | 0.02 0.00 | -1.69 -1.71", "O10 | -1.16 -1.31 2.56 | 0.00 0.00 0.00 | 0.00 0.00 | -1.70 -1.70", "O11 | 0.43 -1.36 -4.23 | -0.06 0.02 0.03 | 0.74 0.00 | -1.04 -1.71", "Al5 | -0.43 0.07 -5.30 | 0.03 -0.07 0.11 | 0.01 0.00 | 2.59 2.59", "Al6 | 1.98 -1.34 -3.15 | -0.14 0.02 -0.08 | 0.01 0.00 | 2.59 2.59", "Al7 | -0.46 -2.83 -4.99 | 0.06 0.08 0.04 | 0.01 0.00 | 2.58 2.58", "O12 | -1.34 1.39 -6.26 | 0.00 -0.01 0.02 | 0.00 0.00 | -1.73 -1.72", "O13 | 3.45 -1.37 -1.89 | -0.01 -0.01 0.00 | 0.00 0.00 | -1.73 -1.73", "O14 | 1.06 -2.74 -6.22 | 0.01 -0.05 -0.08 | 0.09 0.00 | -1.66 -1.73", "O15 | -1.15 -4.03 -6.25 | 0.02 0.01 0.01 | 0.00 0.00 | -1.73 -1.73"]}, "curves_in_HSE06": {"columns": "x | Q in u½Å | the cell's energy in eV above its own minimum, of F_O–v_Al(-1) | of F_O–v_Al(-2). Brackets mark a point that the curve leaves out, as one charge's electrons are changing their state there or before it, and a dash one that wasn't obtained.", "points": ["-1.60 | -2.40 | 2.609 | 7.206", "-1.19 | -1.78 | 1.406 | 5.127", "-0.78 | -1.17 | 0.605 | 3.457", "-0.39 | -0.58 | 0.147 | 2.131", "0.00 | 0.00 | 0.000 | 1.128", "0.25 | 0.37 | 0.059 | 0.643", "0.50 | 0.75 | 0.228 | 0.291", "0.75 | 1.12 | 0.478 | 0.074", "1.00 | 1.50 | (0.689) | 0.000", "1.35 | 2.02 | (0.911) | 0.148", "1.69 | 2.54 | – | 0.611", "2.04 | 3.06 | – | 1.414", "2.39 | 3.58 | – | 2.617"]}, "repeats": {"HSE06_in_80_sites_at_one_k_point": {"level_above_valence_band_eV": 1.73, "distance_u½Å": 1.44, "relaxation_energies_eV": [1.09, 1.5], "barriers_eV": {"electron": "over 2.5", "hole": 0.08}}}, "host_crystal": {"primitive_cell_Å": ["-4.7596 0.0000 0.0000", "2.3798 -4.1219 0.0000", "-2.3798 1.3740 4.3321"], "supercell_matrix": [[-2, -3, -1], [0, 2, -1], [3, 0, -1]], "nearest_image_Å": 12.7, "means_over_directions_in_r²SCAN": {"optical_permittivity": 3.1, "static_permittivity": 10.1, "mean_longitudinal_optical_phonon_meV": 108}, "masses_of_one_band_and_valley_in_HSE06": {"electron": {"density_of_states": 0.38, "harmonic_mean": 0.38}, "hole": {"density_of_states": 2.1, "harmonic_mean": 0.9}}}, "notes_on_the_results": {"notes_with_values_in_HSE06_unless_they_name_another_method": ["This F_O–v_Al(-1) lies 0.12 eV above the lowest that was found at that charge, and so is metastable. The level between the two charges' lowest states is at 1.76 eV from the valence band's edge.", "In r²SCAN the carrier moves to other atoms on the way to the valence band, and the curves follow it. Its first orbital might give a lower barrier."]}, "run_times": ["HSE06 relaxation and search for lower electronic states in our DFT code, 4 runs (189 atoms): 18 to 47 s each on one H100.", "HSE06 in our DFT code: both charges' relaxations, the points of both curves, and the searches for lower electronic states, 2 runs (79 to 189 atoms): 71 to 216 s each on one H100.", "HSE06 relaxation of the perfect supercell, and band edges in the primitive cell, in our DFT code, 2 runs (80 to 190 atoms): 9 to 22 s each on one H200.", "HSE06 electron–phonon couplings with the band edges in our DFT code (189 atoms): 79 s on one H100.", "DD-r²SCAN in our DFT code: both charges' relaxations, the points of both curves, and the searches for lower electronic states (189 atoms): 245 s on one H100.", "DD-r²SCAN relaxation of the perfect supercell, and band edges in the primitive cell, in our DFT code (190 atoms): 15 s on one H100.", "HISS in our DFT code: both charges' relaxations, the points of both curves, and the searches for lower electronic states (189 atoms): 257 s on one H100.", "HISS relaxation of the perfect supercell, and band edges in the primitive cell, in our DFT code (190 atoms): 28 s on one H200.", "r²SCAN in our DFT code: both charges' relaxations, the points of both curves, and the searches for lower electronic states (189 atoms): 858 s on 32 vCPUs (AMD EPYC 9755).", "r²SCAN relaxation of the perfect supercell, and band edges in the primitive cell, in our DFT code (190 atoms): 20 s on 32 vCPUs (Intel Xeon)."]}